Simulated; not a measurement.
{"formula": "BiTeSe", "space_group": "C2/m", "property": "infrared spectrum", "method": {"name": "r²SCAN+rVV10, from the harmonic vibrations at Γ and the Born charges, with the response to a field in r²SCAN", "program": "dft", "known_error": "In our tests of r²SCAN on 200 measured infrared and Raman lines of 41 crystals, half of the frequencies were within 1.6% and nine in ten within 7%, soft ones worst, but no intensity was compared with a measurement."}, "notes": ["By symmetry, the optical modes are 6Ag + 3Bg, seen in Raman spectra alone; and 2Au + 4Bu, seen in infrared spectra alone.", "Only a few kinds of bond are examined in naming a mode's motion, so it may also stretch others.", "The lines are at their harmonic, transverse frequencies. Stability away from Γ wasn't calculated. Intensities are areas, averaged over directions and for a mole of the formula as it's written. A relative one has the largest as 100, and is null where symmetry forbids the line. Brackets give the direction of the field that is absorbed. Only the main shares of the kinetic energy are given.", "The remaining notes are on the crystal's structure and ground state.", "The ground state's two gaps alone don't show whether spin–orbit coupling has inverted the bands.", "Without spin–orbit coupling, the gap in r²SCAN+rVV10 of a compound of Pb, Bi or Po can be far wider than the real one, as it is in PbTe and Bi₂Te₃.", "With spin–orbit coupling a gap in r²SCAN+rVV10 is usually too narrow, unless the bands are inverted, so it needn't be nearer the real one than the gap without."], "caution": "Some of these results are doubtful; see the notes after them.", "structure": {"cell": {"a": 15.95, "b": 4.333, "c": 5.95, "beta": 106.44}, "sites": [["Bi", "4i", 0.1621, 0, 0.2492], ["Te", "4i", 0.4809, 0, 0.7525], ["Se", "4i", 0.2086, 0, 0.7227]], "relaxed_in": "r²SCAN+rVV10", "starting_structure": "a calculated one from the Alexandria database"}, "values": {"infrared_active_lines": 6, "strongest_line_cm-1": 57, "its_intensity_km_per_mol": 431, "total_intensity_km_per_mol": 837, "highest_polar_longitudinal_frequency_cm-1": 179, "lines": [{"frequency_cm-1": 29, "symmetry": "Bg", "relative_intensity": null, "raman_active": true, "kinetic_energy": "Bi 63%, Te 30%"}, {"frequency_cm-1": 38, "symmetry": "Bu (⊥ b)", "relative_intensity": 2, "raman_active": false, "kinetic_energy": "Te 68%, Bi 23%"}, {"frequency_cm-1": 42, "symmetry": "Ag", "relative_intensity": null, "raman_active": true, "kinetic_energy": "Bi 65%, Te 20%, Se 15%"}, {"frequency_cm-1": 57, "symmetry": "Au (∥ b)", "relative_intensity": 100, "raman_active": false, "kinetic_energy": "Bi 50%, Te 33%, Se 17%", "motion": "stretches Bi–Se"}, {"frequency_cm-1": 72, "symmetry": "Ag", "relative_intensity": null, "raman_active": true, "kinetic_energy": "Bi 65%, Se 21%"}, {"frequency_cm-1": 75, "symmetry": "Bg", "relative_intensity": null, "raman_active": true, "kinetic_energy": "Te 48%, Bi 37%, Se 16%"}, {"frequency_cm-1": 102, "symmetry": "Au (∥ b)", "relative_intensity": 8, "raman_active": false, "kinetic_energy": "Se 64%, Te 36%", "motion": "stretches Bi–Se"}, {"frequency_cm-1": 103, "symmetry": "Bu (⊥ b)", "relative_intensity": 23, "raman_active": false, "kinetic_energy": "Te 66%, Bi 29%"}, {"frequency_cm-1": 116, "symmetry": "Bg", "relative_intensity": null, "raman_active": true, "kinetic_energy": "Se 78%, Te 22%", "motion": "stretches Bi–Se"}, {"frequency_cm-1": 127, "symmetry": "Ag", "relative_intensity": null, "raman_active": true, "kinetic_energy": "Te 69%, Bi 31%"}, {"frequency_cm-1": 129, "symmetry": "Ag", "relative_intensity": null, "raman_active": true, "kinetic_energy": "Se 50%, Te 28%, Bi 22%", "motion": "stretches Bi–Se and Te–Te"}, {"frequency_cm-1": 129, "symmetry": "Bu (⊥ b)", "relative_intensity": 24, "raman_active": false, "kinetic_energy": "Se 78%, Bi 19%", "motion": "stretches Bi–Se"}, {"frequency_cm-1": 139, "symmetry": "Ag", "relative_intensity": null, "raman_active": true, "kinetic_energy": "Te 70%, Se 30%", "motion": "stretches Te–Te"}, {"frequency_cm-1": 169, "symmetry": "Bu (⊥ b)", "relative_intensity": 36, "raman_active": false, "kinetic_energy": "Se 70%, Bi 28%", "motion": "stretches Bi–Se"}, {"frequency_cm-1": 179, "symmetry": "Ag", "relative_intensity": null, "raman_active": true, "kinetic_energy": "Se 83%, Bi 17%", "motion": "stretches Bi–Se"}]}, "ground_state": {"method": "r²SCAN+rVV10", "program": "dft", "energy_above_hull_meV_per_atom": 52, "magnetic_order": "none"}, "notes_on_the_results": {"notes": ["The Born charges, as means over directions and each element's atoms, are 4.86 for Bi, −1.82 for Te and −3.04 for Se. A line's dipole needn't follow from the mean Born charges, since their principal values run from 2.91 to 6.83 for Bi, from −3.02 to −0.24 for Te and from −3.82 to −2.17 for Se.", "Spin–orbit coupling may invert the bands, and these values, which leave it out, could then be far off."]}, "run_times": {"this_property": ["r²SCAN+rVV10 finite-difference Γ-point phonons with their ground state (6 atoms, 200 k-points): 68 s on 16 vCPUs (AMD EPYC).", "r²SCAN DFPT permittivity and Born charges with their ground state (6 atoms, 200 k-points, 1,170-point k-mesh for the density and further k-points of its own for the field's response): 8.2 min on 16 vCPUs (AMD EPYC).", "Together these used 2.5 vCPU-hours."]}}